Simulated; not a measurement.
{"formula": "Li2Pb2CuB4O10", "space_group": "C2/c", "property": "relaxed structure and formation energy", "method": {"name": "r²SCAN", "program": "dft", "known_error": "On oxides and halides in our tests, it missed measured formation enthalpies by 0.07 eV per atom and volumes by 1% on average. Its competing phases and elements may have used any of our builds. Put on one zero, their energies agreed within 0.13 meV per atom in nine of ten, but about one magnetic run in fifty ended in another state."}, "notes": ["A learned potential took the relaxation's first steps, and DFT finished it. No distortion of lower symmetry was looked for, except any that an order of spins or orbitals brings, so the crystal may be unstable against one.", "The values with spin–orbit coupling rest on a further run, with no atom moved and the spins started along c. All the others leave it out. In our tests on four compounds of Pb, formation energies lay 0.12 eV per atom below measured enthalpies on average without the coupling, and 0.03 below with it.", "The hull is built from a list of measured and predicted phases of these elements, in the same method. Most of those were relaxed by a learned potential and then loosely by DFT, which in a few left the potential's cell as it was.", "In our tests the cohesive energies of 22 transition metals missed by 0.4 eV per atom on average, and a compound carries its elements' errors in proportion.", "Without spin–orbit coupling, which lowers free atoms of Tl, Pb, Bi and Po, the cohesive energy is too high.", "A label such as B1 counts that element's sites, in the structure's order.", "Our list of phases has no other structure of this formula, so none was compared.", "r²SCAN binds monovalent Cu in oxides too weakly against divalent Cu and the metal, by about 0.1 eV for each Cu atom in our test against measurement. So it makes Cu₂O unstable against CuO and Cu, though the real one is stable.", "r²SCAN can choose the wrong magnetic order, or give one to a crystal that really has none."], "caution": "Some of these results are doubtful; see the notes after them.", "structure": {"cell": {"a": 16.764, "b": 4.816, "c": 13.904, "beta": 125.17}, "sites": [["Li", "8f", 0.1845, 0.1858, 0.1336], ["Pb", "8f", 0.0321, 0.1783, 0.6397], ["Cu", "4c", 0.25, 0.25, 0], ["B", "8f", 0.1256, 0.2918, 0.4795], ["B", "8f", 0.1514, 0.3166, 0.3179], ["O", "8f", 0.0833, 0.1208, 0.518], ["O", "8f", 0.1165, 0.1899, 0.3786], ["O", "8f", 0.1262, 0.1977, 0.2154], ["O", "8f", 0.1678, 0.4649, 0.03], ["O", "8f", 0.2027, 0.4429, 0.8549]], "relaxed_in": "r²SCAN", "before_relaxation": {"source": "a calculated one from the Materials Project", "space_group": "C2/c", "cell": {"a": 16.738, "b": 4.811, "c": 13.914, "beta": 125.34}, "sites": [["Li", "8f", 0.1838, 0.1839, 0.1327], ["Pb", "8f", 0.0321, 0.1828, 0.6396], ["Cu", "4c", 0.25, 0.25, 0], ["B", "8f", 0.1254, 0.2912, 0.4794], ["B", "8f", 0.1516, 0.3142, 0.318], ["O", "8f", 0.0833, 0.1197, 0.5182], ["O", "8f", 0.1165, 0.1885, 0.3787], ["O", "8f", 0.1268, 0.1944, 0.2157], ["O", "8f", 0.167, 0.4636, 0.0294], ["O", "8f", 0.203, 0.4444, 0.8551]]}}, "values": {"formation_energy_eV_per_atom": -2.126, "energy_above_hull_meV_per_atom": 8, "cohesive_energy_eV_per_atom": 5.59, "band_gap_eV": 1.96, "gap_is_direct": false, "least_direct_gap_eV": 1.99, "density_g_per_cm3": 5.03, "volume_Å3_per_atom": 12.07, "magnetic_order": "antiferromagnetic", "kind_of_order_is_decided_in_this_method": false, "net_moment_μB_per_formula_unit": 0.0, "formation_energy_with_spin_orbit_eV_per_atom": -2.096, "band_gap_with_spin_orbit_eV": 1.95, "dimensions_of_bonding": 3, "is_polar": false, "nearest_neighbours_Å": {"B–O": 1.34, "Li–O": 1.87, "Cu–O": 1.93, "Pb–O": 2.23}, "neighbours": {"Li": "4 O at 1.87 to 2.12 Å [LiO₄, with angles of 90 to 143°]", "Pb": "5 O (3 at 2.23 to 2.39 and 2 at 2.95 to 2.98 Å) [distorted PbO₃ trigonal pyramid; 1 more O at 3.10 Å]", "Cu": "4 O (2 at 1.93 and 2 at 1.95 Å) [CuO₄ square]", "B1 and B2": "3 O at 1.34 to 1.41 Å", "O1": "1 B at 1.38 Å, 1 Li at 2.12 Å and 2 Pb at 2.31 and 2.39 Å", "O2": "2 B at 1.41 Å (127° apart) and 1 Pb at 2.95 Å", "O3": "1 B at 1.36 Å, 1 Li at 1.88 Å and 1 Pb at 2.23 Å", "O4": "1 B at 1.34 Å, 1 Li at 1.87 Å and 1 Cu at 1.95 Å", "O5": "1 B at 1.35 Å, 1 Li at 1.91 Å, 1 Cu at 1.93 Å and 1 Pb at 2.98 Å"}, "shortest_distances_of_other_pairs_Å": {"Li–Cu": 2.67, "Pb–B": 3.13, "Li–Pb": 3.14, "Li–Li": 3.59, "Pb–Pb": 3.79, "Pb–Cu": 3.96}, "lowest_mixture_of_other_formulas": [{"formula": "Pb2B2O5", "space_group": "P1", "share_of_atoms": 0.474, "formation_energy_eV_per_atom": -2.056, "structure_is_from": "the Materials Project"}, {"formula": "LiBO2", "space_group": "I-42d", "share_of_atoms": 0.421, "formation_energy_eV_per_atom": -2.562, "structure_is_from": "the Materials Project"}, {"formula": "CuO", "space_group": "C2/c", "share_of_atoms": 0.105, "formation_energy_eV_per_atom": -0.771, "structure_is_from": "the Materials Project"}], "energy_above_that_mixture_meV_per_atom": 8}, "notes_on_the_results": {"notes": ["The lowest orders that were compared lie within 1 meV per magnetic atom of each other, so in this method the crystal would order only below about 10 K, if at all, unless other pairs of spins couple more strongly.", "Through its 4 O, Li shares edges with 1 Pb and 1 Cu, and corners with 2 Pb and 4 B. Through its 5 O, Pb shares edges with 1 Li, 1 Pb and 1 B, and corners with 2 Li, 1 Cu and 4 B. Through its 4 O, Cu shares edges with 2 Li, and corners with 2 Pb and 4 B. Through its 3 O, B1 shares an edge with 1 Pb, and corners with 2 Li, 1 Pb, 1 Cu and 1 B (B–O–B 127°). Through its 3 O, B2 shares corners with 2 Li, 3 Pb, 1 Cu and 1 B (B–O–B 127°).", "The formation energy is relative to bcc Li, fcc Pb, fcc Cu, α-rhombohedral B and O₂ molecules.", "The relaxed crystal is itself among the listed phases, one from the Materials Project, and the Materials Project or the COD lists a sample in its space group.", "The magnetic order is undecided, since the lowest states are too close to rank with confidence.", "The gap depends on the order: in r²SCAN and on the same k-points, another state, with a net moment of 1.0 μB per formula unit, has a gap that is 0.12 eV narrower.", "The band gap is indirect, from a point near k = (0.49, 0.11, 0.12) to the zone-boundary point k = (0.5, 0.5, 0). The least direct gap lies at a point near k = (0.49, 0.11, 0.12). Here k is in the reciprocal axes of the conventional cell.", "Without a U, the gap in r²SCAN of a compound with moments on an open d shell can be several times too narrow."]}, "run_times": {"relaxation_and_ground_state": ["The learned potential PET-MAD, first guess at the structure, which DFT may not use (38 atoms): 14 s on 4 vCPUs (AMD EPYC).", "r²SCAN single point, 13 runs (spin-polarised): from 11 s (38 atoms, 20 k-points, light settings) to 49 s (38 atoms, 108 k-points) on 16 vCPUs (AMD EPYC), summing to 4.6 min.", "r²SCAN single point (38 atoms, 20 k-points, light settings): 14 s on 4 vCPUs (AMD EPYC).", "r²SCAN relaxation (38 atoms, 20 k-points, spin-polarised, 7 steps): 26 s on 16 vCPUs (AMD EPYC).", "r²SCAN single point with band energies, 4 runs (38 atoms, spin-polarised): from 26 s (24 k-points, bands at 15 k-points) to 81 s (108 k-points, bands at 104 k-points) on 16 vCPUs (AMD EPYC), summing to 4.2 min.", "r²SCAN+SOC single point with band energies (38 atoms, 24 k-points, bands at 15 k-points): 3.5 min on 16 vCPUs (AMD EPYC).", "Together these used 3.5 vCPU-hours."]}}